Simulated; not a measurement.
{"formula": "MgNiSn", "space_group": "P4/nmm", "property": "orbital make-up of the electronic states", "method": {"name": "r²SCAN, with Löwdin's projections of the states", "program": "our DFT code", "known_error": "In our tests on 61 crystals, our DFT code and VASP agreed within 0.05 eV on a centre and 1 point on a share nine times in ten, but another choice of orbitals often changes a share by 10 to 60% of itself, and typically moves a centre by 0.1 eV, or by 0.3 for an early metal's d and 0.7 for a metal's p."}, "notes": ["Our DFT code projects the states on free atoms' orbitals, made orthogonal by Löwdin's method, and our own script averages over energy, so counts and shares are approximate.", "A shell's centre is the mean energy of the middle 80% of its filled states, over all its element's atoms, and its marks are the means around their 10% and 90% points. Its count includes its share of the bonds, so a formally empty shell has one too.", "Energies are from the Fermi level, and states are counted down to −12 eV, or −17 for Sn 5s and Sn 5p. A shell may have gaps between its marks, so its centre is a mean and needn't be a level. Weight in a distant band can pull a mark far out, and the centre too.", "Densities of states are of both spins, and are converged to about 5%, except beside narrow peaks and in dips. Those at the Fermi level are averaged over about 0.1 eV, so beside a steep edge they take in its tail.", "The rest of the states lies in shells that aren't named, such as most elements' outer s, or in no orbital, as between the atoms. Most metals' empty p shells aren't projected on, so their neighbours' counts and shares take in part of that weight.", "These states are calculated without spin–orbit coupling, which would split Sn 5p."], "caution": "The crystal's structure or ground state is in some doubt; see the notes after the results.", "structure": {"origin_choice": 2, "cell": {"a": 4.229, "c": 6.188}, "sites": [["Mg", "2c", 0.25, 0.25, 0.2794], ["Ni", "2a", 0.75, 0.25, 0], ["Sn", "2c", 0.25, 0.25, 0.7564]], "relaxed_in": "r²SCAN", "starting_structure": "a calculated one from the Alexandria database"}, "values": {"filled_shells": {"Ni 3d": {"electrons_per_atom": 9.0, "centre_eV": -1.86, "lower_mark_eV": -3.1, "upper_mark_eV": -0.8}, "Sn 5s": {"electrons_per_atom": 1.6, "centre_eV": -7.74, "lower_mark_eV": -9.4, "upper_mark_eV": -3.4}, "Sn 5p": {"electrons_per_atom": 3.6, "centre_eV": -2.94, "lower_mark_eV": -5.2, "upper_mark_eV": -0.6}}, "states_at_the_fermi_level_per_eV_per_atom": 0.57, "mean_states_per_eV_per_atom_in_ranges_from_the_fermi_level": {"−1.5 to 0 eV": 0.83, "−0.3 to 0 eV": 0.63, "0 to 0.3 eV": 0.49, "0 to 1.5 eV": 0.33}, "shares_at_the_fermi_level_percent": {"Ni 3d": 42, "Sn 5p": 41, "Sn 5s": 3, "the rest": 14}, "states_at_the_fermi_level_per_eV_per_atom_of_its_element": {"Ni 3d": 0.71, "Sn 5s": 0.05, "Sn 5p": 0.7}}, "ground_state": {"method": "r²SCAN", "program": "our DFT code", "energy_above_hull_meV_per_atom": 49, "magnetic_order": "none"}, "notes_on_the_results": {"notes": ["Within 1.5 eV of the Fermi level the density of states, per eV and atom and averaged over about 0.1 eV, is highest (3.38) at the lower end of that range. Within 1.5 eV of the Fermi level it is lowest (0.17) at the upper end of that range.", "The remaining notes are on the crystal's structure and ground state.", "The crystal lies 49 meV per atom above another structure of this formula, one from Alexandria in space group Pnma."]}, "run_times": {"this_property": ["Our DFT code, r²SCAN single point with density of states (6 atoms, 486 k-points, 2,816-point k-mesh for the density of states): 57 s on 4 vCPUs (Intel Xeon)."]}}